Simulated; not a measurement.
{"property": "capture of carriers at a defect's level", "host": "monoclinic HfO₂", "formula": "HfO2", "space_group": "P2_1/c", "defect": "Al on a site of Hf next to F on a site of O", "symbol": "Al_Hf–F_O", "level": "(+1/0)", "lies_on": "site 2 of O's 2 kinds (3 Hf at a mean 2.08 Å in the crystal)", "series": ["Capture at the levels of Al_Hf–F_O in monoclinic HfO₂", "Capture at the (+1/0) level of Al_Hf in monoclinic HfO₂, alone and with a neighbouring defect", "Capture at the (+1/0) level of F_O in monoclinic HfO₂, alone and with a neighbouring defect"], "method": "Every value is calculated by DFT, and not measured, in our plane-wave PAW DFT code. Each is under its method's name: the screened hybrid HSE06; DD-r²SCAN, which is r²SCAN with a share of 1/ε∞ = 0.22 of unscreened exact exchange; the middle-range hybrid HISS; or plain r²SCAN, whose gap is too narrow. The cell has 144 sites, on r²SCAN's lattice, with one mean-value k-point and smooth cutoffs centred on 510 eV (HSE06 and HISS) and 570 eV (DD-r²SCAN and r²SCAN). Each charge's start came from a search of many sites, shapes and spins in r²SCAN and HSE06, on an earlier build. HSE06 relaxed those starts. To find two states that a downhill path joins, one charge's structure is then given the other charge and relaxed. Each method relaxed both states at those spins, and followed each along the line through the minima, with closed shells kept unpolarised. Lower electronic states were searched for at both minima's structures, and not at the other points. The points take a looser SCF tolerance than the default, which moved a test's energy by under 0.2 meV. Where the carrier leaves its orbital on the defect, the difference of the two curves is extended as a straight line. Levels have Kumagai and Oba's correction (Phys. Rev. B 89, 195205), and count from that method's own band edges. The ions beyond the cell are added, as a second vibration that a point charge displaces, to the relaxation energies, Huang–Rhys factors, light, barriers and cross-sections. Cross-sections follow Alkauskas, Yan and Van de Walle (Phys. Rev. B 90, 075202), on each method's anharmonic curves. All take HSE06's electron–phonon coupling with the bands within 26 meV of the edge, uncorrected for the cell's charge, and a point charge's Sommerfeld factor at HSE06's harmonic mean mass. That analysis is by our own code. There is no spin–orbit coupling, dispersion term, vibrational entropy or narrowing of the gap by vibrations.", "lab_check": {"result": "This kind missed most of the marks that were set before it was compared with measurements. Only its levels passed. The figures are HSE06's, mostly for Si, Ge and GaN, and no gate oxide or silicon nitride was checked.", "levels": "Passed in HSE06 and DD-r²SCAN, and missed in the other two. 55 of 57 were found, and missed by 0.13 eV on average (10% of the gap), and by up to 0.67. DD-r²SCAN's missed by 0.13, HISS's by 0.18 and r²SCAN's by 0.28. Differences within a host missed by 0.14 eV, which is 90% of their mean size, though those over 0.2 eV had the right sign in 93% of pairs. The only three in oxides (Ga₂O₃ and ZnO) were all about 0.4 eV too shallow (34 to 71% of their depth). HSE06's gaps of GaN and AlN are 8% too narrow, and the other hybrids' 5 to 16% too wide. Oxides' gaps may be further off.", "relaxation_energies": "Missed. 20 were too large by 0.17 eV on average (53% of the measured mean), as an offset and not a factor, and the other hybrids' were larger still. In GaN about 0.07 eV of that comes from how the measured ones are defined. Changes within a host were good to 28%, and those over 0.1 eV had the right sign in 96% of pairs. Ten phonon energies were 37% too low, largely as they leave out the ions beyond the cell.", "light": "Missed. All 16 energies were too low, by 0.45 eV on average (17%; DD-r²SCAN's missed by 12% and HISS's by 11%) and by up to 1.3 in ZnO, though changes over 0.2 eV within a host all had the right sign. Ten widths in GaN were within 11% on average, but their order was unreliable.", "cross_sections": "Missed badly. 30 of 44 got a value. The 16 that release under three times their relaxation energy were off by a median factor of 10, and by up to 10⁵. The other 14 were off by a median factor of about 6,000, and by up to 10¹⁰ or more, nearly all too low, as were all 7 at attractive centres.", "barriers": "Missed. The cross-sections' own had a value for only 11, which missed by 0.02 eV on average, or as much as their size. Of the 16 classical barriers on the curves, 8 were under 0.1 eV, and the rest were 0.12 to 2.3 eV. So a high barrier or a small cross-section here doesn't show that the real capture is slow."}, "known_error": "A random sample, of 69 levels of 25 defects, was repeated in HSE06 in a cell about twice as large, at one k-point. In gaps over 2 eV the levels moved by 0.3% of the gap on average, the relaxation energies by 1.5% of their mean and the barriers by 5% of theirs. In narrower gaps those were 1.3%, 7% and 27%, the last mostly in a few cases. Cross-sections typically moved under twofold, but at worst by over 10⁵ (in Ge). By the later, fuller set of those repeats, about one in nine distances between the minima, and one in seven Huang–Rhys factors, moved by 10% or more. Searching 26 crossings in all coordinates changed their barriers by about 20% of their mean, and lowered 5 by over 0.1 eV. In a small cell, VASP's HSE06 repeated 172 sums of the two relaxation energies to 0.3% of their mean in the wider gaps, and to 0.5% in the narrower. In one more it ended in another electronic state, and was 55% higher. A barrier that rests on an extended curve is rough. Searching 61 defects again, with three times the random moves, found a lower state at 7 of their 183 stable charges (4%).", "definitions": "Q is the mass-weighted distance along the straight line from the higher charge's minimum (x = 0) to the lower's (x = 1). A charge's relaxation energy is its energy at the other's structure above its own minimum. Its phonon energy is from the cell's curvature along Q about that minimum, and its Huang–Rhys factor counts the phonons in its relaxation. A barrier on the curves is the least classical energy at which the two states meet, with the carrier at its band's edge. Tunnelling or a crossing off the line can make a real activation energy far lower, and a repulsive centre's field adds to it. Marcus's is (released − λ)²/4λ, for the mean relaxation energy λ, where the two are within twofold. A capture is inverted if it releases more than the final charge's relaxation energy. Light's energies are vertical ones, between the level and that band's edge. They're given where they lie in the gap and both charges keep the carrier on the defect, and don't show that it glows. A width is at half height, for a Gaussian. It takes one vibration along the line for all those in the cell, and so is narrower than they would give wherever soft and stiff ones both take part. A cross-section is for direct capture by many phonons alone, into one final structure, and is the coefficient over √(3kT/m), with the density-of-states mass. It leaves out capture through excited or hydrogen-like states, other vibrations, Auger capture and light, so a real one can be far larger. The carrier is taken to be in its band, though many oxides trap holes by themselves. A host's atom between the sites, with an empty site beside it, has sometimes just swung aside by about 1 Å, with its bonds whole. A small v is a vacancy.", "notes_with_values_in_HSE06_unless_they_name_another_method": ["In this host HSE06 traps a hole with no defect, about 0.11 eV from its band's edge. So a defect binds one only by as much as its level is deeper than that.", "Some of these results are doubtful; see the notes after them."], "band_gap_eV": {"HSE06": 5.72, "DD-r²SCAN": 6.58, "HISS": 6.58, "r²SCAN": 4.59}, "level_above_valence_band_eV": {"HSE06": 0.39, "DD-r²SCAN": 0.86, "HISS": 0.85}, "distance_between_the_minima_u½Å": {"HSE06": 3.02, "DD-r²SCAN": 3.12, "HISS": 3.24}, "longest_move_of_an_atom_Å": {"HSE06": 0.22, "DD-r²SCAN": 0.17, "HISS": 0.15}, "part_of_each_relaxation_energy_from_ions_beyond_the_cell_eV": 0.28, "states": [{"charge": 1, "net_spin_μB": 1, "structure_in_HSE06": "One Al lies 0.47 Å from a 7-fold site of Hf, with 5 O at 1.84 to 2.00 Å and 1 F at 2.34 Å. One F lies on a 3-fold site of O, with 2 Hf at 2.21 Å, 1 Al at 2.34 Å and 6 O at 2.59 to 2.84 Å. Those two atoms are 2.34 Å apart.", "relaxation_is_a_rough_one_from_an_extended_curve_in": "HSE06, DD-r²SCAN and HISS", "relaxation_energy_eV": {"HSE06": 1.11, "DD-r²SCAN": 1.16, "HISS": 1.31}, "phonon_energy_meV": {"HSE06": 27, "DD-r²SCAN": 28, "HISS": 29}, "Huang_Rhys_factor": {"HSE06": 34.0, "DD-r²SCAN": 34.0, "HISS": 39.0}}, {"charge": 0, "net_spin_μB": 0, "structure_in_HSE06": "One Al lies 0.47 Å from a 7-fold site of Hf, with 5 O at 1.84 to 2.02 Å and 1 F at 2.37 Å. One F lies on a 3-fold site of O, with 2 Hf at 2.16 to 2.24 Å, 1 Al at 2.37 Å and 5 O at 2.57 to 2.79 Å. Those two atoms are 2.37 Å apart.", "relaxation_energy_eV": {"HSE06": 1.32, "DD-r²SCAN": 1.36, "HISS": 1.44}, "phonon_energy_meV": {"HSE06": 32, "DD-r²SCAN": 31, "HISS": 31}, "Huang_Rhys_factor": {"HSE06": 36.0, "DD-r²SCAN": 38.0, "HISS": 40.0}}], "electron_capture": {"reaction": "Al_Hf–F_O(+1) + e⁻ → Al_Hf–F_O(0)", "centre": "attractive", "energy_released_eV": {"HSE06": 5.33, "DD-r²SCAN": 5.72, "HISS": 5.73}, "barrier_on_the_curves_eV": {"HSE06": "over 2.5", "DD-r²SCAN": "over 2.5", "HISS": "over 2.5"}, "Marcus's_barrier_eV": {"HSE06": "over 2.5", "DD-r²SCAN": "over 2.5", "HISS": "over 2.5"}, "emitted_light_eV": {"HSE06": 4.0, "DD-r²SCAN": 4.36, "HISS": 4.29}, "its_width_at_0_K_eV": {"HSE06": 0.57, "DD-r²SCAN": 0.56, "HISS": 0.57}, "doubts_on_the_cross_section": "In HSE06 the capture releases over three times its relaxation energy, where one vibration gives far too little, and other routes usually take over. An attractive centre often captures much faster through its hydrogen-like states.", "direct_multiphonon_cross_section_at_300_K_cm²": {"HSE06": "under 1e-24", "DD-r²SCAN": "under 1e-24", "HISS": "under 1e-24"}, "in_HSE06": {"coupling_eV_per_u½Å": 0.0071, "coupling_taken_at": "Al_Hf–F_O(+1)", "Sommerfeld_factor_at_300_K": 10.0}}, "hole_capture": {"reaction": "Al_Hf–F_O(0) + h⁺ → Al_Hf–F_O(+1)", "centre": "neutral", "energy_released_eV": {"HSE06": 0.39, "DD-r²SCAN": 0.86, "HISS": 0.85}, "barrier_rests_on_an_extended_curve_in": "HSE06, DD-r²SCAN and HISS", "barrier_on_the_curves_eV": {"DD-r²SCAN": 0.02, "HISS": 0.05}, "Marcus's_barrier_eV": {"HSE06": 0.14, "DD-r²SCAN": 0.03, "HISS": 0.05}, "absorbed_light_that_frees_the_carrier_eV": {"HSE06": 1.72, "DD-r²SCAN": 2.22, "HISS": 2.29}, "direct_multiphonon_cross_section_at_300_K_cm²": {"HSE06": 8e-17, "DD-r²SCAN": 4.2e-15, "HISS": 1.8e-15}, "its_range_among_the_hybrids_in_decades": 1.7, "in_HSE06": {"coupling_eV_per_u½Å": 0.016, "coupling_taken_at": "Al_Hf–F_O(+1)", "Sommerfeld_factor_at_300_K": 1.0, "coefficient_at_300_K_cm³_per_s": 5.3e-10, "cross_section_cm²": {"150 K": 1.6e-17, "450 K": 1.8e-16}, "its_activation_energy_near_300_K_eV": 0.06}}, "agreement_between_methods": {"the_level_lies": {"in the gap's lower half": "HSE06, DD-r²SCAN and HISS"}, "the_lower_barrier_on_the_curves_is": {"the hole's": "HSE06, DD-r²SCAN and HISS"}, "the_electron's_capture_is": {"inverted": "HSE06, DD-r²SCAN and HISS"}, "the_hole's_capture_is": {"not inverted": "HSE06, DD-r²SCAN and HISS"}, "range_of_λ_among_the_hybrids_as_percent_of_its_mean": 12}, "atoms_in_HSE06": {"orbital_that_takes_the_carrier": "By Löwdin's projections at x = 0.5 and one k-point, which can make like atoms differ, it has 55% on O7 (mostly p), 14% on O4 (mostly p) and 9% on O9 (mostly p), and 4% on the half of the atoms that is furthest from the defect.", "bonds_and_near_distances_that_change_most_Å_from_+1_to_0": ["Hf6–O4 2.668 → 2.412", "O4–O7 2.39 → 2.63", "Hf2–O7 2.192 → 2.043", "Hf4–O7 2.213 → 2.119", "O4–Hf3 2.242 → 2.152", "Hf4–O10 2.037 → 2.106", "Hf5–O11 2.115 → 2.182"], "columns": "atom | place at x = 0, in Å from the defect's middle | move to x = 1, in Å | moments at x = 0 and 1, in μB | Bader charges likewise", "nearest_atoms": ["Al1 | -0.56 -0.88 0.54 | -0.01 -0.03 -0.04 | 0.00 0.00 | 2.59 2.59", "F1 | 0.56 0.88 -0.54 | 0.06 0.00 0.01 | 0.00 0.00 | -0.83 -0.83", "O1 | 1.10 -1.67 0.48 | 0.00 -0.01 0.00 | 0.00 0.00 | -1.46 -1.46", "O2 | -1.59 -2.15 1.42 | 0.00 0.00 0.00 | 0.00 0.00 | -1.49 -1.49", "O3 | 0.19 0.02 2.02 | 0.00 -0.01 -0.02 | 0.00 0.00 | -1.45 -1.44", "O4 | -1.26 -1.68 -1.07 | 0.05 -0.21 -0.02 | 0.17 0.00 | -1.39 -1.49", "O5 | -2.00 0.42 1.01 | -0.01 -0.03 0.02 | 0.02 0.00 | -1.47 -1.49", "Hf1 | 2.42 2.03 -0.25 | -0.01 0.01 -0.01 | 0.00 0.00 | 2.79 2.78", "Hf2 | -0.10 1.63 -2.52 | -0.06 -0.03 0.01 | 0.01 0.00 | 2.79 2.78", "O6 | 1.60 2.65 -2.11 | -0.01 0.01 0.01 | 0.00 0.00 | -1.36 -1.37", "O7 | -1.81 0.58 -1.64 | 0.08 0.05 0.00 | 0.66 0.00 | -0.92 -1.36", "O8 | 1.06 0.10 -3.15 | 0.00 0.00 -0.01 | 0.00 0.00 | -1.35 -1.36", "Hf3 | -2.75 -3.13 -0.25 | 0.01 -0.01 0.00 | 0.01 0.00 | 2.78 2.77", "Hf4 | -2.76 1.99 -0.22 | 0.06 -0.05 -0.07 | 0.00 0.00 | 2.77 2.78", "Hf5 | -2.35 -1.03 -2.90 | 0.05 0.07 0.08 | 0.00 0.00 | 2.77 2.77", "Hf6 | -0.06 -3.62 -2.46 | -0.04 0.04 0.04 | 0.00 0.00 | 2.75 2.76", "O9 | -3.46 2.62 -2.15 | -0.07 0.09 0.01 | 0.06 0.00 | -1.33 -1.36", "O10 | -3.94 3.50 0.47 | 0.01 -0.02 0.00 | 0.00 0.00 | -1.36 -1.37", "O11 | -3.08 -1.68 -4.78 | 0.01 0.02 0.03 | 0.00 0.00 | -1.36 -1.36"]}, "curves_in_HSE06": {"columns": "x | Q in u½Å | the cell's energy in eV above its own minimum, of Al_Hf–F_O(+1) | of Al_Hf–F_O(0). Brackets mark a point that the curve leaves out, as one charge's electrons are changing their state there or before it, and a dash one that wasn't obtained.", "points": ["-1.74 | -5.24 | 2.604 | 7.298", "-1.28 | -3.87 | 1.404 | 5.158", "-0.85 | -2.55 | 0.605 | 3.424", "-0.42 | -1.27 | 0.147 | 2.057", "0.00 | 0.00 | 0.000 | 1.036", "0.25 | 0.75 | 0.050 | 0.589", "0.50 | 1.51 | 0.195 | 0.265", "0.75 | 2.26 | (0.398) | 0.067", "1.00 | 3.02 | (0.426) | 0.000", "1.36 | 4.11 | (0.563) | 0.147", "1.73 | 5.22 | (1.006) | 0.611", "2.09 | 6.31 | (1.781) | 1.415", "2.46 | 7.42 | (2.955) | 2.620"]}, "host_crystal": {"primitive_cell_Å": ["5.1136 0.0000 -0.0068", "0.0000 5.1816 0.0000", "-0.8647 0.0000 5.2237"], "supercell_matrix": [[-1, 2, -1], [1, 2, 1], [2, -1, -1]], "nearest_image_Å": 12.4, "means_over_directions_in_r²SCAN": {"optical_permittivity": 4.55, "static_permittivity": 17.6, "mean_longitudinal_optical_phonon_meV": 83}, "masses_of_one_band_and_valley_in_HSE06": {"electron": {"density_of_states": 1.6, "harmonic_mean": 1.3}, "hole": {"density_of_states": 3.1, "harmonic_mean": 2.7}}}, "notes_on_the_results": {"notes_with_values_in_HSE06_unless_they_name_another_method": ["The search for starts, in HSE06 or r²SCAN, met a state well under its own lowest Al_Hf–F_O(+1), at this charge or another, in which the host had rearranged further or another defect had formed. That state wasn't taken as a start.", "In r²SCAN a carrier spread over the cell on relaxing, so there are no values.", "With no defect, this host traps two holes in HSE06 as an O–O bond, and this level is little deeper than that, if at all. "]}, "run_times": ["HSE06 relaxation and search for lower electronic states in our DFT code, 3 runs (144 atoms): 28 to 38 s each on one H100.", "HSE06 in our DFT code: both charges' relaxations, the points of both curves, and the searches for lower electronic states (144 atoms): 271 s on one H100.", "HSE06 relaxation of the perfect supercell, and band edges in the primitive cell, in our DFT code (144 atoms): 19 s on one H200.", "HSE06 electron–phonon couplings with the band edges in our DFT code (144 atoms): 123 s on one H100.", "DD-r²SCAN in our DFT code: both charges' relaxations, the points of both curves, and the searches for lower electronic states (144 atoms): 379 s on one H100.", "DD-r²SCAN relaxation of the perfect supercell, and band edges in the primitive cell, in our DFT code (144 atoms): 26 s on one H200.", "HISS in our DFT code: both charges' relaxations, the points of both curves, and the searches for lower electronic states (144 atoms): 327 s on one H100.", "HISS relaxation of the perfect supercell, and band edges in the primitive cell, in our DFT code (144 atoms): 49 s on one H200.", "r²SCAN in our DFT code: both charges' relaxations, the points of both curves, and the searches for lower electronic states (144 atoms): 1,135 s on 32 vCPUs (Intel Xeon 6975P-C).", "r²SCAN relaxation of the perfect supercell, and band edges in the primitive cell, in our DFT code (144 atoms): 21 s on 32 vCPUs (AMD EPYC)."]}